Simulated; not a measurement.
{"formula": "Fe3Ni12Ru", "space_group": "P4/mmm", "property": "plasma frequency and Fermi velocity", "method": {"name": "r²SCAN", "program": "The DFT code and BoltzTraP2 26.3.1", "known_error": "In our tests on 28 metals, its plasma frequencies missed the measured ones by 13% in the median and were mostly too high, most of all in the magnets Fe and FeSn, at 1.7 and 2.6 times the measured."}, "notes": ["BoltzTraP2 interpolated the bands from 5103 irreducible k-points. The sums over the Fermi surface are at 300 K, without spin–orbit coupling. The plasma frequency is Drude's, unscreened. All electrons are taken to have one mean free path λ, which isn't calculated. Correlations that make electrons heavier are left out.", "These are the figures of the magnetic order that is given, and can change much with that order.", "The remaining notes are on the crystal's structure and ground state.", "r²SCAN puts the magnetic metals Cr, Fe and Co too low in energy beside many of their compounds, so one that has been made can seem unstable, most of all where that element is among its competing phases.", "r²SCAN can give a metal moments that are too large, or that the real one lacks, and can choose the wrong order."], "caution": "The crystal's structure or ground state is in some doubt; see the notes after the results.", "structure": {"cell": {"a": 3.539, "c": 14.128}, "sites": [["Fe", "1a", 0, 0, 0], ["Fe", "2g", 0, 0, 0.2465], ["Ni", "1c", 0.5, 0.5, 0], ["Ni", "1d", 0.5, 0.5, 0.5], ["Ni", "2h", 0.5, 0.5, 0.2474], ["Ni", "4i", 0, 0.5, 0.1235], ["Ni", "4i", 0, 0.5, 0.3707], ["Ru", "1b", 0, 0, 0.5]], "relaxed_in": "r²SCAN", "starting_structure": "a calculated one from the Alexandria database"}, "values": {"plasma_frequency_eV": 5.6, "rms_fermi_velocity_1e5_m_per_s": 4.37, "resistivity_times_mean_free_path_1e-16_ohm_m2": 9.35, "lowest_plasma_frequency_eV": 5.4, "highest_plasma_frequency_eV": 5.7, "resistivity_times_mean_free_path_along_best_axis_1e-16_ohm_m2": 8.86, "resistivity_times_mean_free_path_along_worst_axis_1e-16_ohm_m2": 10.5, "spin_polarisation_of_current_percent": 66}, "ground_state": {"method": "r²SCAN", "program": "dft", "energy_above_hull_meV_per_atom": 28, "magnetic_order": "ferromagnetic"}, "notes_on_the_results": {"notes": ["The plasma frequency is 5.70 eV in the ab plane and 5.40 along c, with a root mean square of 5.60.", "The resistivity times λ is 8.86 × 10⁻¹⁶ Ω m² in the ab plane and 10.5 along c, with a harmonic mean of 9.35.", "The mean plasma frequency is 5.11 eV for the majority spin and 2.29 eV for the minority spin, which add in squares. In these sums the two spins have 0.16 and 0.54 states per eV and atom, with root-mean-square velocities of 8.41 and 2.03 × 10⁵ m/s. With one relaxation time, the current's spin polarisation is 66%, in favour of the majority spin.", "The remaining notes are on the crystal's structure and ground state.", "The ground state leaves out spin–orbit coupling, which is strong on Ru, and can change or remove the moments, and with them the order and any gap."]}, "run_times": {"this_property": ["r²SCAN single point with band energies, 49 runs (16 atoms, 1,176 k-points, spin-polarised): from 39 s (bands at 150 k-points) to 4.0 min (bands at 210 k-points) on 16 vCPUs, summing to 84 min.", "BoltzTraP2, band interpolation and Boltzmann transport, 5 runs (16 atoms, 35 bands): from 31 s (56 irreducible k-points) to 73 s (1,890 irreducible k-points) on 4 vCPUs (Intel Xeon), summing to 4.5 min.", "BoltzTraP2, band interpolation and Boltzmann transport (16 atoms, 35 bands, 5,103 irreducible k-points): 2.8 min on 32 vCPUs (AMD EPYC).", "Together these used 24 vCPU-hours."]}}